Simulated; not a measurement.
{"series": "A metal's adatom takes a ligand from the terrace and desorbs (the metal and its face: Mo on Mo(110); the element that it takes: F; the atoms of that element that it already has: 0; its other ligands, which are O atoms: 1)", "what_changes": "the atoms of that element on the cell's terrace", "about": "These values are gathered from the members' own records, and the series may have further members that aren't given here. A pair of members is compared in the methods that have both. The methods disagree on it if two put it in opposite orders, each by more than any stated margin, and it's otherwise too close to tell if one is within that margin. Signs are counted likewise. A percentage is null where the mean size is within the margin. Agreement between methods doesn't show that they're right.", "quantities": [{"quantity": "the barrier to the ligand's uptake, from the lowest earlier minimum, in eV", "methods_and_checks": ["Plane-wave PAW DFT on slabs in the DFT code, with no zero-point terms. A learned potential proposed the structures, r²SCAN+rVV10 converged them, and any other method is a single point on those. This sort of step hasn't been checked against measurements. In a related check of 14 measured bonds of H, O, Cl and I atoms to metals, r²SCAN+rVV10 overbound by a mean 12% (28% in the four with a halogen), where RPBE erred by 5%. RPBE has no dispersion term, so can put a state that dispersion binds, as it does a large adsorbed molecule, far too high. The methods' agreement is therefore also counted without it. Each member's path starts from just one arrangement. So a difference of several tenths of an eV, or as much as a barrier itself, may only reflect the side from which the ligand comes, or a missed path."], "members": [{"member": "1", "note": "Its own record lists a doubt. The barrier counts from before a move of 2.8 Å to the path's start, whose own saddle wasn't located. ", "r²SCAN+rVV10": 0.43, "rev-vdW-DF2": 0.34, "RPBE": 0.28}, {"member": "4", "note": "Its own record lists a doubt. It counts from a form of the surface 0.12 eV below the prepared one. Its path ends 0.24 eV above the lowest adsorbed product found.", "r²SCAN+rVV10": 0.44, "rev-vdW-DF2": 0.3, "RPBE": 0.19}], "agreement": {"margin": 0.03, "all methods but RPBE": {"on_each_member's_sign": {"agree": 2, "disagree": 0}, "on_each_pair's_order": {"agree": 0, "disagree": 0, "too_close_to_tell": 1}}, "all methods": {"on_each_member's_sign": {"agree": 2, "disagree": 0}, "on_each_pair's_order": {"agree": 0, "disagree": 0, "too_close_to_tell": 1}}, "rev-vdW-DF2 against r²SCAN+rVV10": {"on_each_member's_sign": {"agree": 2, "disagree": 0}, "on_each_pair's_order": {"agree": 0, "disagree": 0, "too_close_to_tell": 1}, "mean_difference": -0.115, "mean_absolute_difference_as_percent_of_the_mean_size": 26.4, "mean_absolute_difference_in_changes_between_members_as_percent_of_their_mean_size": null}, "RPBE against r²SCAN+rVV10": {"on_each_member's_sign": {"agree": 2, "disagree": 0}, "on_each_pair's_order": {"agree": 0, "disagree": 0, "too_close_to_tell": 1}, "mean_difference": -0.2, "mean_absolute_difference_as_percent_of_the_mean_size": 46.0, "mean_absolute_difference_in_changes_between_members_as_percent_of_their_mean_size": null}}}, {"quantity": "the reaction energy of the ligand's uptake, to the lowest adsorbed product found, in eV", "methods_and_checks": ["Plane-wave PAW DFT on slabs in the DFT code, with no zero-point terms. A learned potential proposed the structures, r²SCAN+rVV10 converged them, and any other method is a single point on those. This sort of step hasn't been checked against measurements. In a related check of 14 measured bonds of H, O, Cl and I atoms to metals, r²SCAN+rVV10 overbound by a mean 12% (28% in the four with a halogen), where RPBE erred by 5%. RPBE has no dispersion term, so can put a state that dispersion binds, as it does a large adsorbed molecule, far too high. The methods' agreement is therefore also counted without it."], "members": [{"member": "1", "note": "Its own record lists a doubt.", "r²SCAN+rVV10": -0.33, "rev-vdW-DF2": -0.44, "RPBE": -0.65}, {"member": "4", "note": "Its own record lists a doubt. It counts from a form of the surface 0.12 eV below the prepared one.", "r²SCAN+rVV10": -0.41, "rev-vdW-DF2": -0.55, "RPBE": -0.8}], "agreement": {"margin": 0.03, "all methods but RPBE": {"on_each_member's_sign": {"agree": 2, "disagree": 0}, "on_each_pair's_order": {"agree": 1, "disagree": 0}}, "all methods": {"on_each_member's_sign": {"agree": 2, "disagree": 0}, "on_each_pair's_order": {"agree": 1, "disagree": 0}}, "rev-vdW-DF2 against r²SCAN+rVV10": {"on_each_member's_sign": {"agree": 2, "disagree": 0}, "on_each_pair's_order": {"agree": 1, "disagree": 0}, "mean_difference": -0.125, "mean_absolute_difference_as_percent_of_the_mean_size": 33.8, "mean_absolute_difference_in_changes_between_members_as_percent_of_their_mean_size": 37.5}, "RPBE against r²SCAN+rVV10": {"on_each_member's_sign": {"agree": 2, "disagree": 0}, "on_each_pair's_order": {"agree": 1, "disagree": 0}, "mean_difference": -0.355, "mean_absolute_difference_as_percent_of_the_mean_size": 95.9, "mean_absolute_difference_in_changes_between_members_as_percent_of_their_mean_size": 87.5}}}, {"quantity": "the desorption energy of the lowest adsorbed product found, in eV", "methods_and_checks": ["Plane-wave PAW DFT on slabs in the DFT code, with no zero-point terms. A learned potential proposed the structures, r²SCAN+rVV10 converged them, and any other method is a single point on those. This sort of step hasn't been checked against measurements. In a related check of 14 measured bonds of H, O, Cl and I atoms to metals, r²SCAN+rVV10 overbound by a mean 12% (28% in the four with a halogen), where RPBE erred by 5%. RPBE has no dispersion term, so can put a state that dispersion binds, as it does a large adsorbed molecule, far too high. The methods' agreement is therefore also counted without it."], "members": [{"member": "1", "note": "Its own record lists a doubt.", "r²SCAN+rVV10": 5.59, "rev-vdW-DF2": 5.6, "RPBE": 4.37}, {"member": "4", "note": "Its own record lists a doubt.", "r²SCAN+rVV10": 5.77, "rev-vdW-DF2": 5.73, "RPBE": 4.49}], "agreement": {"margin": 0.03, "all methods but RPBE": {"on_each_member's_sign": {"agree": 2, "disagree": 0}, "on_each_pair's_order": {"agree": 1, "disagree": 0}}, "all methods": {"on_each_member's_sign": {"agree": 2, "disagree": 0}, "on_each_pair's_order": {"agree": 1, "disagree": 0}}, "rev-vdW-DF2 against r²SCAN+rVV10": {"on_each_member's_sign": {"agree": 2, "disagree": 0}, "on_each_pair's_order": {"agree": 1, "disagree": 0}, "mean_difference": -0.015, "mean_absolute_difference_as_percent_of_the_mean_size": 0.4, "mean_absolute_difference_in_changes_between_members_as_percent_of_their_mean_size": 27.8}, "RPBE against r²SCAN+rVV10": {"on_each_member's_sign": {"agree": 2, "disagree": 0}, "on_each_pair's_order": {"agree": 1, "disagree": 0}, "mean_difference": -1.25, "mean_absolute_difference_as_percent_of_the_mean_size": 22.0, "mean_absolute_difference_in_changes_between_members_as_percent_of_their_mean_size": 33.3}}}, {"quantity": "the reaction energy, to the product in the gas, in eV", "methods_and_checks": ["Plane-wave PAW DFT on slabs in the DFT code, with no zero-point terms. A learned potential proposed the structures, r²SCAN+rVV10 converged them, and any other method is a single point on those. This sort of step hasn't been checked against measurements. In a related check of 14 measured bonds of H, O, Cl and I atoms to metals, r²SCAN+rVV10 overbound by a mean 12% (28% in the four with a halogen), where RPBE erred by 5%. RPBE has no dispersion term, so can put a state that dispersion binds, as it does a large adsorbed molecule, far too high. The methods' agreement is therefore also counted without it."], "members": [{"member": "1", "note": "Its own record lists a doubt.", "r²SCAN+rVV10": 5.25, "rev-vdW-DF2": 5.16, "RPBE": 3.71}, {"member": "4", "note": "Its own record lists a doubt. It counts from a form of the surface 0.12 eV below the prepared one.", "r²SCAN+rVV10": 5.36, "rev-vdW-DF2": 5.18, "RPBE": 3.69}], "agreement": {"margin": 0.03, "all methods but RPBE": {"on_each_member's_sign": {"agree": 2, "disagree": 0}, "on_each_pair's_order": {"agree": 0, "disagree": 0, "too_close_to_tell": 1}}, "all methods": {"on_each_member's_sign": {"agree": 2, "disagree": 0}, "on_each_pair's_order": {"agree": 0, "disagree": 0, "too_close_to_tell": 1}}, "rev-vdW-DF2 against r²SCAN+rVV10": {"on_each_member's_sign": {"agree": 2, "disagree": 0}, "on_each_pair's_order": {"agree": 0, "disagree": 0, "too_close_to_tell": 1}, "mean_difference": -0.135, "mean_absolute_difference_as_percent_of_the_mean_size": 2.5, "mean_absolute_difference_in_changes_between_members_as_percent_of_their_mean_size": 81.8}, "RPBE against r²SCAN+rVV10": {"on_each_member's_sign": {"agree": 2, "disagree": 0}, "on_each_pair's_order": {"agree": 0, "disagree": 0, "too_close_to_tell": 1}, "mean_difference": -1.61, "mean_absolute_difference_as_percent_of_the_mean_size": 30.3, "mean_absolute_difference_in_changes_between_members_as_percent_of_their_mean_size": 118.2}}}]}